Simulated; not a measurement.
{"formula": "La6FeAu2", "space_group": "P2_1/c", "property": "Bader charges", "method": {"name": "r²SCAN, with Bader's analysis of the density", "program": "our DFT code", "known_error": "In our tests on over 100 crystals, our DFT code's and VASP's mean charges of an element differed by 0.01 e in the median, and by about 0.3 e at most, in perchlorates, where our DFT code's match a calculation with all the electrons."}, "notes": ["A Bader charge is not an oxidation state: in a salt it's usually smaller, and in an alloy it also counts how the atoms share the space.", "Our own script averages the atoms' charges, and gives any maximum of the density on a bond between two like atoms of a non-metal or metalloid to those atoms.", "Electrons between the atoms, as in an electride, count as an atom's unless the density has a maximum there.", "The values leave out spin–orbit coupling.", "The remaining notes are on the crystal's structure and ground state.", "r²SCAN puts the magnetic metals Cr, Fe and Co too low in energy beside many of their compounds, so one that has been made can seem unstable, most of all where that element is among its competing phases."], "structure": {"cell": {"a": 7.111, "b": 7.515, "c": 12.356, "beta": 121.66}, "sites": [["La", "4e", 0.1239, 0.028, 0.2491], ["La", "4e", 0.2489, 0.6977, 0.0649], ["La", "4e", 0.3459, 0.1884, 0.0531], ["Fe", "2a", 0, 0, 0], ["Au", "4e", 0.3092, 0.0911, 0.7661]], "relaxed_in": "r²SCAN", "starting_structure": "a calculated one from the Alexandria database"}, "values": {"mean_charges_e": {"La": 0.89, "Fe": -1.46, "Au": -1.95}, "mean_basin_volumes_Å3": {"La": 30.3, "Fe": 22.3, "Au": 38.3}}, "ground_state": {"method": "r²SCAN", "program": "our DFT code", "energy_above_hull_meV_per_atom": 100, "magnetic_order": "none"}, "run_times": {"this_property": ["Our DFT code, r²SCAN single point with Bader charges (18 atoms, 168 k-points): 29 s on 16 vCPUs (AMD EPYC)."]}}